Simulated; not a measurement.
{"formula": "Y3In5", "space_group": "Cmmm", "property": "plasma frequency and Fermi velocity", "method": {"name": "r²SCAN", "program": "The DFT code and BoltzTraP2 26.3.1", "known_error": "In our tests on 28 metals, its plasma frequencies missed the measured ones by 13% in the median and were mostly too high, most of all in the magnets Fe and FeSn, at 1.7 and 2.6 times the measured."}, "notes": ["BoltzTraP2 interpolated the bands from 427 irreducible k-points. The sums over the Fermi surface are at 300 K, without spin–orbit coupling. The plasma frequency is Drude's, unscreened. All electrons are taken to have one mean free path λ, which isn't calculated. Correlations that make electrons heavier are left out."], "caution": "The crystal's structure or ground state is in some doubt; see the notes after the results.", "structure": {"cell": {"a": 9.139, "b": 9.472, "c": 4.737}, "sites": [["Y", "2a", 0, 0, 0], ["Y", "4j", 0, 0.274, 0.5], ["In", "2b", 0.5, 0, 0], ["In", "4e", 0.25, 0.25, 0], ["In", "4h", 0.2341, 0, 0.5]], "relaxed_in": "r²SCAN", "starting_structure": "a calculated one from the Alexandria database"}, "values": {"plasma_frequency_eV": 3.81, "rms_fermi_velocity_1e5_m_per_s": 5.7, "resistivity_times_mean_free_path_1e-16_ohm_m2": 21.4, "lowest_plasma_frequency_eV": 3.72, "highest_plasma_frequency_eV": 3.94, "resistivity_times_mean_free_path_along_best_axis_1e-16_ohm_m2": 18.7, "resistivity_times_mean_free_path_along_worst_axis_1e-16_ohm_m2": 23.6}, "ground_state": {"method": "r²SCAN", "program": "dft", "energy_above_hull_meV_per_atom": 64, "magnetic_order": "none"}, "notes_on_the_results": {"notes": ["The plasma frequency is 3.94 eV along c, 3.76 along b and 3.72 along a, with a root mean square of 3.81. On their own k-mesh, these sums have 0.44 states per eV and atom at the Fermi level.", "The resistivity times λ is 18.7 × 10⁻¹⁶ Ω m² along c, 22.7 along a and 23.6 along b, with a harmonic mean of 21.4.", "The remaining notes are on the crystal's structure and ground state.", "The crystal lies 64 meV per atom above another structure of this formula, one from the Materials Project in space group Pnma."]}, "run_times": {"this_property": ["r²SCAN single point with band energies (8 atoms, 216 k-points, bands at 72 k-points): 18 s on 4 vCPUs (Intel Xeon).", "r²SCAN single point with band energies, 4 runs (8 atoms, 216 k-points): from 13 s (bands at 320 k-points) to 16 s (bands at 172 k-points) on 16 vCPUs (Intel Xeon), summing to 57 s.", "BoltzTraP2, band interpolation and Boltzmann transport, 3 runs (8 atoms, 6 bands): from 5 s (72 irreducible k-points) to 6 s (427 irreducible k-points) on 4 vCPUs (AMD EPYC), summing to 17 s.", "Together these used 18 vCPU-minutes."]}}